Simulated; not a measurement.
{"formula": "Mg4HgS5", "space_group": "R3m", "property": "point defect", "of": {"defect": "S vacancy", "site": ["S", "3a", 0, 0, 0.9505]}, "method": {"name": "DD-RSH-CAM supercell at one k-point, with the atoms held where r²SCAN left them after a search in PBEsol, and corrected for its size", "program": "VASP 6.6.1, with our DFT code for the band gap and the permittivities, and pydefect 0.10.1 for the correction", "known_error": "Seven anion vacancies' levels were 0.2 eV from measured ones on average."}, "notes": ["Only the nearest neighbours are listed, so longer bonds may be left out.", "The remaining notes are on the crystal's structure and ground state.", "The gap in r²SCAN is typically 20 to 30% too narrow, by our tests."], "values": {"host_band_gap_eV": 3.16, "stable_charges": [2, 0, -2], "further_charges_may_be_stable": true, "transition_levels": [{"charges": "+2/0", "above_valence_band_eV": 1.38, "below_conduction_band_eV": 1.78}, {"charges": "0/-2", "above_valence_band_eV": 2.82, "below_conduction_band_eV": 0.34}]}, "structure": {"cell": {"a": 4.044, "c": 49.432}, "sites": [["Mg", "3a", 0, 0, 0], ["Mg", "3a", 0, 0, 0.1969], ["Mg", "3a", 0, 0, 0.3988], ["Mg", "3a", 0, 0, 0.7978], ["Hg", "3a", 0, 0, 0.597], ["S", "3a", 0, 0, 0.1472], ["S", "3a", 0, 0, 0.3492], ["S", "3a", 0, 0, 0.5454], ["S", "3a", 0, 0, 0.7482], ["S", "3a", 0, 0, 0.9505]], "relaxed_in": "r²SCAN", "starting_structure": "a calculated one from the Alexandria database"}, "ground_state": {"method": "r²SCAN", "program": "our DFT code", "energy_above_hull_meV_per_atom": 38, "magnetic_order": "none"}, "notes_on_the_results": {"notes": ["Charges from +2 to −2 were calculated, in a supercell of 70 atoms whose images lie 10.7 Å apart. There, at one mean-value k-point, away from Γ, VASP relaxed 16 defect structures with PBEsol, and then, with r²SCAN, the best at each charge that the defect held. A relaxation stops, often at its first step in the second functional, once it is predicted to gain under 4 meV more in the first or 8 meV in the second, and that gain is counted. One that runs out of steps may have up to 50 meV left. The size correction (after Kumagai and Oba) uses a static permittivity of 7.3 to 8.7 by axis. Of three sites it is on the one that is lowest at a charge of +2, by 1.36 and 1.43 eV in PBEsol. Its other charges were started only there, and on another site its levels may differ. Of the five sites that S has, only three were calculated.", "VASP then ran DD-RSH-CAM on five of the defect's structures and on the perfect cell, with the atoms held. Those are the states that were stable in r²SCAN or might become so, and the hybrid hasn't tested any other charge. The valence-band top is the perfect cell's highest level, moved by r²SCAN's step from its k-point to the true top, and the gap of 3.2 eV is DD-RSH-CAM's by our DFT code. These values leave out spin–orbit coupling, which narrows the ground state's gap by 0.03 eV. DD-RSH-CAM's share of exact exchange falls from 100% at short range to 22% at long range, which is the inverse of the crystal's electronic permittivity, and is half way between at 0.4 Å.", "As the Fermi level rises through the gap, the defect's charge goes from +2 to 0, then −2. (+2/0) lies 1.38 eV above the valence-band top and 1.78 eV below the conduction-band bottom. It takes more than one electron at once (negative U), and there the charge +1 lies 0.59 eV higher. (0/−2) lies 2.82 eV above the valence-band top and 0.34 eV below the conduction-band bottom. It takes more than one electron at once, but there the charge −1 lies 0.10 eV higher, so near that a negative U isn't shown.", "Counting from the valence-band top, the study from r²SCAN's energies, in HSE06's gap of 2.3 eV, has (+2/0) at 0.55 eV; (0/−2) at 1.99 eV. That puts (+2/0) 1.73 eV and (0/−2) 0.29 eV below HSE06's conduction-band bottom.", "At a charge of +2, its nearest Mg (at first 2.45 Å away) moves about 0.6 Å outwards, and its 3 nearest Hg (at first 2.54 Å away) move about 0.5 Å outwards. At a charge of 0, its nearest Mg (at first 2.45 Å away) moves about 0.2 Å outwards, and its 3 nearest Hg (at first 2.54 Å away) move about 0.65 Å inwards. At a charge of −2, one Hg atom nearby moves 1.5 Å towards the site, and then has 1 Mg at 2.66 Å, 2 S at 2.77 to 2.82 Å and 1 Hg at 3.16 Å."]}, "run_times": {"this_property": ["Our DFT code, r²SCAN DFPT permittivity and Born charges with their ground state (10 atoms, 100 k-points, further k-points of its own for the field's response): 29 s on 16 vCPUs (AMD EPYC).", "Our DFT code, RPA@r²SCAN dielectric matrix at one q-point with its ground state (10 atoms, 4 k-points, 974 empty bands, 150 eV screening cutoff): 12 s on 16 vCPUs (AMD EPYC).", "Our DFT code, DD-RSH-CAM single point (10 atoms, 49 k-points): 32 s on 16 vCPUs (AMD EPYC).", "Our DFT code, r²SCAN single point (10 atoms, 49 k-points): 8 s on 4 vCPUs (AMD EPYC).", "Our DFT code, HSE06 single point (10 atoms, 49 k-points): 19 s on 16 vCPUs (Intel Xeon).", "Our DFT code, r²SCAN single point with band energies (10 atoms, 100 k-points, bands at 4 k-points): 6 s on 4 vCPUs (AMD EPYC).", "Our DFT code, r²SCAN DFPT Γ-point phonons, permittivity and Born charges with their ground state (10 atoms, 100 k-points, further k-points of its own for the field's response): 55 s on 16 vCPUs (AMD EPYC).", "pydefect, finite-size charge corrections, 20 runs: 2 to 3 s each on 4 vCPUs, summing to 49 s.", "Its runs, timed or not, include those on the perfect crystal, and the semilocal search for the defect's structures."]}}